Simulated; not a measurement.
{"formula": "C2H7GdO8S", "space_group": "P-1", "property": "infrared spectrum", "method": {"name": "r²SCAN+rVV10, from the harmonic vibrations at Γ and the Born charges, with those charges from Berry phases, and with the electronic permittivity in HSE06", "program": "dft", "known_error": "In our tests of r²SCAN on 200 measured infrared and Raman lines of 41 crystals, half of the frequencies were within 1.6% and nine in ten within 7%, soft ones worst, but no intensity was compared with a measurement; none of those tests was on a magnet."}, "notes": ["In our tests HSE06's electronic permittivity was 5% below the measured one in MnO, and 7 to 25% below PBEsol+U's in four oxides.", "By symmetry, the optical modes are 57Ag, seen in Raman spectra alone; and 54Au, seen in infrared spectra alone.", "Only a few kinds of bond are examined in naming a mode's motion, so it may also stretch others.", "The lines are at their harmonic, transverse frequencies. Stability away from Γ wasn't calculated. Intensities are areas, averaged over directions and for a mole of the formula as it's written. A relative one has the largest as 100, and is null where symmetry forbids the line. Only the main shares of the kinetic energy are given.", "Harmonic stretches of bonds to H lie several per cent above the real ones.", "The remaining notes are on the crystal's structure and ground state.", "The gap in r²SCAN+rVV10 is typically 20 to 30% too narrow, by our tests.", "r²SCAN+rVV10 can choose the wrong magnetic order, or give one to a crystal that really has none."], "caution": "Some of these results are doubtful; see the notes after them.", "structure": {"cell": {"a": 6.693, "b": 6.812, "c": 8.557, "alpha": 111.68, "beta": 89.84, "gamma": 107.18}, "sites": [["Gd", "2i", 0.1185, 0.3524, 0.1323], ["H", "2i", 0.0724, 0.9794, 0.7109], ["H", "2i", 0.1155, 0.2038, 0.4268], ["H", "2i", 0.1759, 0.6812, 0.5069], ["H", "2i", 0.4036, 0.6842, 0.4486], ["H", "2i", 0.485, 0.1864, 0.2804], ["H", "2i", 0.4139, 1.0285, 0.8381], ["H", "2i", 0.4531, 0.9486, 0.3354], ["C", "2i", 0.2614, 0.8852, 0.1147], ["C", "2i", 0.4574, 0.0085, 0.2336], ["O", "2i", 0.0032, 0.1811, 0.3411], ["O", "2i", 0.1624, 0.5278, 0.7368], ["O", "2i", 0.1722, 0.6804, 0.0809], ["O", "2i", 0.1811, 0.9801, 0.0401], ["O", "2i", 0.21, 0.2594, 0.8457], ["O", "2i", 0.2524, 0.6254, 0.4119], ["O", "2i", 0.3166, 0.2498, 0.5743], ["O", "2i", 0.4885, 0.4487, 0.1681], ["S", "2i", 0.3005, 0.3986, 0.7473]], "relaxed_in": "r²SCAN+rVV10", "starting_structure": "a measured one from the Crystallography Open Database"}, "values": {"infrared_active_lines": 54, "strongest_line_cm-1": 3418, "its_intensity_km_per_mol": 1934, "total_intensity_km_per_mol": 13702, "highest_polar_longitudinal_frequency_cm-1": 3601, "lines": [{"frequency_cm-1": 82, "symmetry": "Ag", "relative_intensity": null, "raman_active": true, "kinetic_energy": "O 43%, Gd 39%"}, {"frequency_cm-1": 88, "symmetry": "Ag", "relative_intensity": null, "raman_active": true, "kinetic_energy": "Gd 50%, O 39%"}, {"frequency_cm-1": 98, "symmetry": "Ag", "relative_intensity": null, "raman_active": true, "kinetic_energy": "O 47%, Gd 40%"}, {"frequency_cm-1": 109, "symmetry": "Au", "relative_intensity": 0, "raman_active": false, "kinetic_energy": "O 44%, H 41%"}, {"frequency_cm-1": 116, "symmetry": "Ag", "relative_intensity": null, "raman_active": true, "kinetic_energy": "Gd 42%, H 24%, O 22%"}, {"frequency_cm-1": 124, "symmetry": "Au", "relative_intensity": 2, "raman_active": false, "kinetic_energy": "O 55%"}, {"frequency_cm-1": 127, "symmetry": "Ag", "relative_intensity": null, "raman_active": true, "kinetic_energy": "O 36%, H 32%, Gd 21%"}, {"frequency_cm-1": 139, "symmetry": "Au", "relative_intensity": 2, "raman_active": false, "kinetic_energy": "O 30%, Gd 28%, C 21%"}, {"frequency_cm-1": 140, "symmetry": "Ag", "relative_intensity": null, "raman_active": true, "kinetic_energy": "O 42%, Gd 33%"}, {"frequency_cm-1": 141, "symmetry": "Au", "relative_intensity": 2, "raman_active": false, "kinetic_energy": "O 71%"}, {"frequency_cm-1": 143, "symmetry": "Ag", "relative_intensity": null, "raman_active": true, "kinetic_energy": "O 54%, C 18%"}, {"frequency_cm-1": 147, "symmetry": "Ag", "relative_intensity": null, "raman_active": true, "kinetic_energy": "O 69%"}, {"frequency_cm-1": 151, "symmetry": "Au", "relative_intensity": 2, "raman_active": false, "kinetic_energy": "O 35%, C 23%, H 19%"}, {"frequency_cm-1": 159, "symmetry": "Ag", "relative_intensity": null, "raman_active": true, "kinetic_energy": "O 55%, C 27%"}, {"frequency_cm-1": 161, "symmetry": "Au", "relative_intensity": 1, "raman_active": false, "kinetic_energy": "O 80%"}, {"frequency_cm-1": 165, "symmetry": "Ag", "relative_intensity": null, "raman_active": true, "kinetic_energy": "O 70%"}, {"frequency_cm-1": 171, "symmetry": "Au", "relative_intensity": 2, "raman_active": false, "kinetic_energy": "O 65%"}, {"frequency_cm-1": 174, "symmetry": "Ag", "relative_intensity": null, "raman_active": true, "kinetic_energy": "O 80%"}, {"frequency_cm-1": 177, "symmetry": "Au", "relative_intensity": 4, "raman_active": false, "kinetic_energy": "O 74%"}, {"frequency_cm-1": 182, "symmetry": "Ag", "relative_intensity": null, "raman_active": true, "kinetic_energy": "O 72%"}, {"frequency_cm-1": 187, "symmetry": "Au", "relative_intensity": 6, "raman_active": false, "kinetic_energy": "O 66%, Gd 17%"}, {"frequency_cm-1": 193, "symmetry": "Au", "relative_intensity": 2, "raman_active": false, "kinetic_energy": "O 80%", "motion": "turns SO₄ groups"}, {"frequency_cm-1": 197, "symmetry": "Ag", "relative_intensity": null, "raman_active": true, "kinetic_energy": "O 74%"}, {"frequency_cm-1": 210, "symmetry": "Ag", "relative_intensity": null, "raman_active": true, "kinetic_energy": "O 80%"}, {"frequency_cm-1": 222, "symmetry": "Au", "relative_intensity": 4, "raman_active": false, "kinetic_energy": "O 67%, C 18%"}, {"frequency_cm-1": 226, "symmetry": "Au", "relative_intensity": 3, "raman_active": false, "kinetic_energy": "O 49%, C 23%, H 21%"}, {"frequency_cm-1": 235, "symmetry": "Au", "relative_intensity": 4, "raman_active": false, "kinetic_energy": "O 70%"}, {"frequency_cm-1": 236, "symmetry": "Ag", "relative_intensity": null, "raman_active": true, "kinetic_energy": "O 83%"}, {"frequency_cm-1": 238, "symmetry": "Ag", "relative_intensity": null, "raman_active": true, "kinetic_energy": "O 52%, C 33%", "motion": "shifts C₂H₃O₂ groups"}, {"frequency_cm-1": 246, "symmetry": "Au", "relative_intensity": 5, "raman_active": false, "kinetic_energy": "O 82%"}, {"frequency_cm-1": 250, "symmetry": "Ag", "relative_intensity": null, "raman_active": true, "kinetic_energy": "O 75%"}, {"frequency_cm-1": 255, "symmetry": "Ag", "relative_intensity": null, "raman_active": true, "kinetic_energy": "O 67%, H 17%"}, {"frequency_cm-1": 261, "symmetry": "Au", "relative_intensity": 5, "raman_active": false, "kinetic_energy": "O 75%", "motion": "stretches Gd–O"}, {"frequency_cm-1": 262, "symmetry": "Ag", "relative_intensity": null, "raman_active": true, "kinetic_energy": "O 65%, C 19%"}, {"frequency_cm-1": 264, "symmetry": "Au", "relative_intensity": 1, "raman_active": false, "kinetic_energy": "O 83%"}, {"frequency_cm-1": 270, "symmetry": "Ag", "relative_intensity": null, "raman_active": true, "kinetic_energy": "O 90%"}, {"frequency_cm-1": 277, "symmetry": "Au", "relative_intensity": 5, "raman_active": false, "kinetic_energy": "O 81%", "motion": "shifts H₂O groups"}, {"frequency_cm-1": 293, "symmetry": "Au", "relative_intensity": 1, "raman_active": false, "kinetic_energy": "O 84%", "motion": "shifts H₂O groups"}, {"frequency_cm-1": 307, "symmetry": "Ag", "relative_intensity": null, "raman_active": true, "kinetic_energy": "O 87%", "motion": "shifts H₂O groups"}, {"frequency_cm-1": 343, "symmetry": "Au", "relative_intensity": 2, "raman_active": false, "kinetic_energy": "O 85%", "motion": "shifts H₂O groups"}, {"frequency_cm-1": 350, "symmetry": "Ag", "relative_intensity": null, "raman_active": true, "kinetic_energy": "O 84%", "motion": "shifts H₂O groups"}, {"frequency_cm-1": 447, "symmetry": "Au", "relative_intensity": 1, "raman_active": false, "kinetic_energy": "O 94%", "motion": "bends SO₄ groups"}, {"frequency_cm-1": 448, "symmetry": "Ag", "relative_intensity": null, "raman_active": true, "kinetic_energy": "O 97%", "motion": "bends SO₄ groups"}, {"frequency_cm-1": 461, "symmetry": "Au", "relative_intensity": 2, "raman_active": false, "kinetic_energy": "O 94%", "motion": "bends SO₄ groups"}, {"frequency_cm-1": 464, "symmetry": "Ag", "relative_intensity": null, "raman_active": true, "kinetic_energy": "O 96%", "motion": "bends SO₄ groups"}, {"frequency_cm-1": 482, "symmetry": "Au", "relative_intensity": 11, "raman_active": false, "kinetic_energy": "O 44%, H 43%", "motion": "bends C₂H₃O₂ groups"}, {"frequency_cm-1": 505, "symmetry": "Au", "relative_intensity": 12, "raman_active": false, "kinetic_energy": "H 67%, O 22%", "motion": "turns H₂O groups"}, {"frequency_cm-1": 507, "symmetry": "Ag", "relative_intensity": null, "raman_active": true, "kinetic_energy": "O 52%, H 26%, C 21%", "motion": "bends C₂H₃O₂ groups"}, {"frequency_cm-1": 514, "symmetry": "Ag", "relative_intensity": null, "raman_active": true, "kinetic_energy": "H 89%", "motion": "turns H₂O groups"}, {"frequency_cm-1": 584, "symmetry": "Au", "relative_intensity": 11, "raman_active": false, "kinetic_energy": "O 64%, S 20%, H 16%", "motion": "bends SO₄ groups"}, {"frequency_cm-1": 591, "symmetry": "Ag", "relative_intensity": null, "raman_active": true, "kinetic_energy": "O 43%, H 29%, C 18%"}, {"frequency_cm-1": 594, "symmetry": "Ag", "relative_intensity": null, "raman_active": true, "kinetic_energy": "O 44%, H 23%, C 22%"}, {"frequency_cm-1": 596, "symmetry": "Au", "relative_intensity": 2, "raman_active": false, "kinetic_energy": "C 41%, H 38%, O 20%", "motion": "bends C₂H₃O₂ groups"}, {"frequency_cm-1": 608, "symmetry": "Ag", "relative_intensity": null, "raman_active": true, "kinetic_energy": "O 60%, S 19%, H 18%", "motion": "bends SO₄ groups"}, {"frequency_cm-1": 610, "symmetry": "Au", "relative_intensity": 4, "raman_active": false, "kinetic_energy": "O 62%, S 21%, H 16%", "motion": "bends SO₄ groups"}, {"frequency_cm-1": 619, "symmetry": "Ag", "relative_intensity": null, "raman_active": true, "kinetic_energy": "O 70%, S 20%", "motion": "bends SO₄ groups"}, {"frequency_cm-1": 620, "symmetry": "Au", "relative_intensity": 5, "raman_active": false, "kinetic_energy": "O 69%, S 23%", "motion": "bends SO₄ groups"}, {"frequency_cm-1": 636, "symmetry": "Au", "relative_intensity": 3, "raman_active": false, "kinetic_energy": "H 74%, O 21%", "motion": "turns H₂O groups"}, {"frequency_cm-1": 645, "symmetry": "Ag", "relative_intensity": null, "raman_active": true, "kinetic_energy": "H 78%, O 17%", "motion": "turns H₂O groups"}, {"frequency_cm-1": 660, "symmetry": "Au", "relative_intensity": 3, "raman_active": false, "kinetic_energy": "H 84%", "motion": "turns H₂O groups"}, {"frequency_cm-1": 676, "symmetry": "Ag", "relative_intensity": null, "raman_active": true, "kinetic_energy": "H 77%, O 18%", "motion": "turns H₂O groups"}, {"frequency_cm-1": 690, "symmetry": "Ag", "relative_intensity": null, "raman_active": true, "kinetic_energy": "O 53%, C 35%", "motion": "bends C₂H₃O₂ groups"}, {"frequency_cm-1": 695, "symmetry": "Au", "relative_intensity": 3, "raman_active": false, "kinetic_energy": "O 53%, C 35%", "motion": "bends C₂H₃O₂ groups"}, {"frequency_cm-1": 726, "symmetry": "Au", "relative_intensity": 15, "raman_active": false, "kinetic_energy": "H 84%", "motion": "turns H₂O groups"}, {"frequency_cm-1": 758, "symmetry": "Ag", "relative_intensity": null, "raman_active": true, "kinetic_energy": "H 89%", "motion": "turns H₂O groups"}, {"frequency_cm-1": 823, "symmetry": "Au", "relative_intensity": 10, "raman_active": false, "kinetic_energy": "H 92%", "motion": "turns H₂O groups"}, {"frequency_cm-1": 828, "symmetry": "Ag", "relative_intensity": null, "raman_active": true, "kinetic_energy": "H 90%", "motion": "turns H₂O groups"}, {"frequency_cm-1": 888, "symmetry": "Au", "relative_intensity": 3, "raman_active": false, "kinetic_energy": "H 94%", "motion": "turns H₂O groups"}, {"frequency_cm-1": 888, "symmetry": "Ag", "relative_intensity": null, "raman_active": true, "kinetic_energy": "H 95%", "motion": "turns H₂O groups"}, {"frequency_cm-1": 982, "symmetry": "Au", "relative_intensity": 2, "raman_active": false, "kinetic_energy": "O 58%, C 31%", "motion": "stretches C–C"}, {"frequency_cm-1": 990, "symmetry": "Ag", "relative_intensity": null, "raman_active": true, "kinetic_energy": "O 57%, C 32%", "motion": "stretches C–C"}, {"frequency_cm-1": 1002, "symmetry": "Au", "relative_intensity": 2, "raman_active": false, "kinetic_energy": "O 97%", "motion": "stretches S–O symmetrically"}, {"frequency_cm-1": 1004, "symmetry": "Ag", "relative_intensity": null, "raman_active": true, "kinetic_energy": "O 96%", "motion": "stretches S–O symmetrically"}, {"frequency_cm-1": 1048, "symmetry": "Au", "relative_intensity": 5, "raman_active": false, "kinetic_energy": "H 54%, C 35%", "motion": "bends C₂H₃O₂ groups"}, {"frequency_cm-1": 1054, "symmetry": "Ag", "relative_intensity": null, "raman_active": true, "kinetic_energy": "H 40%, C 37%, O 16%", "motion": "bends C₂H₃O₂ groups"}, {"frequency_cm-1": 1056, "symmetry": "Au", "relative_intensity": 4, "raman_active": false, "kinetic_energy": "H 53%, C 34%", "motion": "bends C₂H₃O₂ groups"}, {"frequency_cm-1": 1056, "symmetry": "Ag", "relative_intensity": null, "raman_active": true, "kinetic_energy": "H 61%, C 25%", "motion": "bends C₂H₃O₂ groups"}, {"frequency_cm-1": 1079, "symmetry": "Ag", "relative_intensity": null, "raman_active": true, "kinetic_energy": "O 46%, S 34%", "motion": "stretches S–O antisymmetrically"}, {"frequency_cm-1": 1096, "symmetry": "Au", "relative_intensity": 48, "raman_active": false, "kinetic_energy": "O 54%, S 40%", "motion": "stretches S–O antisymmetrically"}, {"frequency_cm-1": 1117, "symmetry": "Au", "relative_intensity": 60, "raman_active": false, "kinetic_energy": "O 56%, S 43%", "motion": "stretches S–O antisymmetrically"}, {"frequency_cm-1": 1128, "symmetry": "Ag", "relative_intensity": null, "raman_active": true, "kinetic_energy": "O 54%, S 44%", "motion": "stretches S–O antisymmetrically"}, {"frequency_cm-1": 1131, "symmetry": "Au", "relative_intensity": 48, "raman_active": false, "kinetic_energy": "O 54%, S 42%", "motion": "stretches S–O antisymmetrically"}, {"frequency_cm-1": 1132, "symmetry": "Ag", "relative_intensity": null, "raman_active": true, "kinetic_energy": "O 54%, S 44%", "motion": "stretches S–O antisymmetrically"}, {"frequency_cm-1": 1369, "symmetry": "Au", "relative_intensity": 2, "raman_active": false, "kinetic_energy": "H 81%, C 17%", "motion": "bends C₂H₃O₂ groups"}, {"frequency_cm-1": 1370, "symmetry": "Ag", "relative_intensity": null, "raman_active": true, "kinetic_energy": "H 80%, C 17%", "motion": "bends C₂H₃O₂ groups"}, {"frequency_cm-1": 1412, "symmetry": "Au", "relative_intensity": 28, "raman_active": false, "kinetic_energy": "H 68%, C 23%", "motion": "bends C₂H₃O₂ groups"}, {"frequency_cm-1": 1429, "symmetry": "Ag", "relative_intensity": null, "raman_active": true, "kinetic_energy": "H 83%", "motion": "bends C₂H₃O₂ groups"}, {"frequency_cm-1": 1445, "symmetry": "Ag", "relative_intensity": null, "raman_active": true, "kinetic_energy": "H 69%, C 21%", "motion": "bends C₂H₃O₂ groups"}, {"frequency_cm-1": 1453, "symmetry": "Au", "relative_intensity": 10, "raman_active": false, "kinetic_energy": "H 68%, C 23%", "motion": "bends C₂H₃O₂ groups"}, {"frequency_cm-1": 1501, "symmetry": "Ag", "relative_intensity": null, "raman_active": true, "kinetic_energy": "C 46%, H 38%, O 16%"}, {"frequency_cm-1": 1503, "symmetry": "Au", "relative_intensity": 18, "raman_active": false, "kinetic_energy": "C 44%, H 42%"}, {"frequency_cm-1": 1528, "symmetry": "Au", "relative_intensity": 50, "raman_active": false, "kinetic_energy": "C 60%, H 20%, O 20%", "motion": "stretches C–O antisymmetrically"}, {"frequency_cm-1": 1555, "symmetry": "Ag", "relative_intensity": null, "raman_active": true, "kinetic_energy": "C 67%, O 25%", "motion": "stretches C–O antisymmetrically"}, {"frequency_cm-1": 1625, "symmetry": "Au", "relative_intensity": 4, "raman_active": false, "kinetic_energy": "H 93%", "motion": "bends H₂O groups"}, {"frequency_cm-1": 1634, "symmetry": "Ag", "relative_intensity": null, "raman_active": true, "kinetic_energy": "H 92%", "motion": "bends H₂O groups"}, {"frequency_cm-1": 1635, "symmetry": "Au", "relative_intensity": 5, "raman_active": false, "kinetic_energy": "H 92%", "motion": "bends H₂O groups"}, {"frequency_cm-1": 1642, "symmetry": "Ag", "relative_intensity": null, "raman_active": true, "kinetic_energy": "H 93%", "motion": "bends H₂O groups"}, {"frequency_cm-1": 3060, "symmetry": "Ag", "relative_intensity": null, "raman_active": true, "kinetic_energy": "H 97%", "motion": "stretches C–H symmetrically"}, {"frequency_cm-1": 3062, "symmetry": "Au", "relative_intensity": 3, "raman_active": false, "kinetic_energy": "H 97%", "motion": "stretches C–H symmetrically"}, {"frequency_cm-1": 3141, "symmetry": "Ag", "relative_intensity": null, "raman_active": true, "kinetic_energy": "H 92%", "motion": "stretches C–H antisymmetrically"}, {"frequency_cm-1": 3142, "symmetry": "Au", "relative_intensity": 0, "raman_active": false, "kinetic_energy": "H 92%", "motion": "stretches C–H antisymmetrically"}, {"frequency_cm-1": 3201, "symmetry": "Au", "relative_intensity": 0, "raman_active": false, "kinetic_energy": "H 91%", "motion": "stretches C–H antisymmetrically"}, {"frequency_cm-1": 3201, "symmetry": "Ag", "relative_intensity": null, "raman_active": true, "kinetic_energy": "H 91%", "motion": "stretches C–H antisymmetrically"}, {"frequency_cm-1": 3277, "symmetry": "Ag", "relative_intensity": null, "raman_active": true, "kinetic_energy": "H 94%", "motion": "stretches O–H"}, {"frequency_cm-1": 3284, "symmetry": "Au", "relative_intensity": 93, "raman_active": false, "kinetic_energy": "H 94%", "motion": "stretches O–H"}, {"frequency_cm-1": 3414, "symmetry": "Ag", "relative_intensity": null, "raman_active": true, "kinetic_energy": "H 94%", "motion": "stretches O–H"}, {"frequency_cm-1": 3418, "symmetry": "Au", "relative_intensity": 100, "raman_active": false, "kinetic_energy": "H 94%", "motion": "stretches O–H"}, {"frequency_cm-1": 3492, "symmetry": "Ag", "relative_intensity": null, "raman_active": true, "kinetic_energy": "H 96%", "motion": "stretches O–H symmetrically"}, {"frequency_cm-1": 3506, "symmetry": "Au", "relative_intensity": 14, "raman_active": false, "kinetic_energy": "H 96%", "motion": "stretches O–H"}, {"frequency_cm-1": 3572, "symmetry": "Ag", "relative_intensity": null, "raman_active": true, "kinetic_energy": "H 92%", "motion": "stretches O–H antisymmetrically"}, {"frequency_cm-1": 3577, "symmetry": "Au", "relative_intensity": 74, "raman_active": false, "kinetic_energy": "H 93%", "motion": "stretches O–H antisymmetrically"}]}, "ground_state": {"method": "r²SCAN+rVV10", "program": "dft", "energy_above_hull_meV_per_atom": 31, "magnetic_order": "ferromagnetic", "kind_of_order_is_decided_in_this_method": false}, "notes_on_the_results": {"notes": ["The second strongest line, at 3284 cm⁻¹, is 93% as strong as the strongest, so a small error could make them change places.", "The Born charges, as means over directions and each element's atoms, are 4.06 for Gd, 0.41 for H, 0.74 for C, −1.53 for O and 3.78 for S. A line's dipole needn't follow from the mean Born charges, since their principal values run from −0.01 to 1.44 for H, from −0.72 to 2.99 for C and from −3.11 to −0.58 for O.", "The remaining notes are on the crystal's structure and ground state.", "The magnetic order is undecided, since the lowest states are too close to rank with confidence."]}, "run_times": {"this_property": ["r²SCAN+rVV10 finite-difference Γ-point phonons with their ground state (38 atoms, 36 k-points, spin-polarised): 23 min on 16 vCPUs (AMD EPYC).", "r²SCAN+rVV10 single point with Berry-phase polarisation, 115 runs (38 atoms, 48 k-points, spin-polarised): 13 to 34 s each on 16 vCPUs, summing to 40 min.", "HSE06 single point (38 atoms, 12 k-points, spin-polarised): 21 s on 16 vCPUs (AMD EPYC).", "HSE06 DFPT permittivity and Born charges with their ground state (38 atoms, 12 k-points, further k-points of its own for the field's response, spin-polarised): 7.3 min on 32 vCPUs (Intel Xeon).", "Together these used 21 vCPU-hours."]}}